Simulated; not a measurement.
{"formula": "Ta3N5", "space_group": "Cmcm", "property": "a first look at the phonon spectrum and its stability", "method": {"name": "harmonic phonons in a learned potential, starting from the crystal as relaxed in r²SCAN", "program": "the learned potential PET-OMAD", "settings": {"potential": "PET-OMAD"}, "run_in": "PET-OMAD", "by_quantity": ["standard entropy: PET-OMAD, harmonic, on a structure that the potential relaxed and DFT didn't, at 298 K", "heat capacity: PET-OMAD, harmonic, at constant volume, on a structure that the potential relaxed and DFT didn't, at 298 K", "highest phonon at Γ without LO–TO splitting: PET-OMAD, harmonic, on a structure that the potential relaxed and DFT didn't"], "in_general": "The potential, and not DFT, relaxes the crystal. Force constants come from moving each atom in a supercell. A potential has no electric fields or spins, so the LO–TO splitting is missing. In PET-MAD, 14 of 217 non-magnetic crystals known at room temperature have imaginary modes, and nine in ten of the stable ones' entropies lie within 8% of measured ones (CRC Handbook; Robie and Hemingway, 1995). The potential gives the forces, and no DFT is run. Our own scripts relax the crystal, and find the force constants and frequencies at the calculated wavevectors. phonopy interpolates, and the scripts sum over its modes."}, "notes": ["Dispersion: every mode's frequency in cm⁻¹ along three lines from Γ, in the reciprocal axes of the conventional cell, up to the wave that doubles the primitive cell. A point with * is interpolated. On a superlattice under 10 Å across, a low mode with * can be off by half or more, as one was in HfVGe."], "values": {"has_no_imaginary_phonon_by_a_learned_potential": true, "lowest_optical_phonon_at_Γ_(negative_if_imaginary)_by_a_learned_potential_in_cm⁻¹": 84, "highest_phonon_at_Γ_without_the_LO_shift_by_a_learned_potential_in_cm⁻¹": 883, "lowest_phonon_among_the_waves_that_double_the_cell_(negative_if_imaginary)_by_a_learned_potential_in_cm⁻¹": 51, "most_imaginary_phonon_(negative_or_0_if_there_is_none)_by_a_learned_potential_in_cm⁻¹": 0, "top_of_the_phonon_spectrum_by_a_learned_potential_in_cm⁻¹": 944, "mean_phonon_frequency_by_a_learned_potential_in_cm⁻¹": 392, "ratio_of_the_lowest_phonon_gap's_upper_edge_to_its_lower_(1_if_there_is_no_gap)_by_a_learned_potential": 1, "zero-point_energy_by_a_learned_potential_in_meV_per_atom": 72.9, "vibrational_entropy_at_298_K_by_a_learned_potential_in_J/(K·mol_of_atoms)": 19.5, "harmonic_heat_capacity_at_298_K_by_a_learned_potential_in_J/(K·mol_of_atoms)": 18.1}, "structure": {"cell": {"a": 3.873, "b": 10.261, "c": 10.296}, "sites": [["Ta", "4c", 0, 0.1968, 0.25], ["Ta", "8f", 0, 0.1333, 0.56], ["N", "4c", 0, 0.763, 0.25], ["N", "8f", 0, 0.047, 0.1188], ["N", "8f", 0, 0.3079, 0.0741]], "relaxed_in": "r²SCAN", "starting_structure": "a measured one from the Crystallography Open Database"}, "notes_on_the_results": {"notes": ["Harmonic phonons in the learned potential PET-OMAD, which learned PBEsol, from moving each atom in a supercell at least 7 Å across. The potential itself relaxed the crystal, to 12.67 Å³ per atom, and every value here is for that structure, which DFT didn't relax. The potential has no electric fields, so a polar insulator's LO–TO splitting is missing, and the top of its spectrum may be too low.", "Stability: no mode is imaginary at the wavevectors that were calculated, and the interpolation finds none between them, though it can miss a weak instability to a uniform strain.", "At Γ the optical modes are at 84, 85, 90, 103, 105, 119, 121, 127, 141, 157, 164, 168, 183, 197, 227, 229, 262, 263, 290, 295, 325, 338, 379, 382, 474, 475, 485, 509, 511, 525, 543, 552, 554, 580, 588, 600, 610, 687, 694, 701, 739, 773, 838, 866 and 883 cm⁻¹. The whole spectrum's top is 944 cm⁻¹.", "On the zone's boundary, where a wave doubles the cell, the lowest mode at each point is 51 cm⁻¹ at q = (0, 0, 1/2), 52 cm⁻¹ at q = (1, 0, 0) ≡ (0, 1, 0), 70 cm⁻¹ at q = (1, 0, 1/2) ≡ (0, 1, 1/2), 80 cm⁻¹ at q = (1/2, 1/2, 0) and 92 cm⁻¹ at q = (1/2, 1/2, 1/2). The softest has 91% of its kinetic energy on Ta, and moves the atoms mostly along a. Here q is in the reciprocal axes of the conventional cell. After ≡ comes the shortest equivalent wavevector.", "The spectrum has no gap wider than 6 cm⁻¹.", "The mean frequency is 392 cm⁻¹. By element it is 163 for Ta and 529 for N. At 298 K the root-mean-square displacement along one axis, averaged over all directions, is 0.057 Å for Ta and 0.078 Å for N. On a superlattice under 10 Å across they may be off by 5% or more, since it has few of the long waves on which they rest.", "The zero-point energy is 72.9 meV per atom, and the vibrational free energy, with it, is 45 meV per atom at 298 K, −41 at 600 K and −209 at 1000 K. At 298 K the entropy is 19.5 and the heat capacity at constant volume 18.1 J/(K·mol of atoms), which is 73% of 3R. These leave out anharmonicity, thermal expansion and any part of the electrons or spins.", "Along (ζ, 0, 0), ζ = 0: 0 (×3), 84, 85, 90, 103, 105, 119, 121, 127, 141, 157, 164, 168, 183, 197, 227, 229, 262, 263, 290, 295, 325, 338, 379, 382, 474, 475, 485, 509, 511, 525, 543, 552, 554, 580, 588, 600, 610, 687, 694, 701, 739, 773, 838, 866, 883; ζ = 1/2*: 80, 93, 94, 99, 109, 109, 114, 115, 123, 152, 156, 157, 171, 196, 226, 232, 233, 244, 245, 253, 269, 287, 290, 333, 368, 405, 413, 415, 432, 442, 445, 452, 470, 489, 547, 572, 593, 599, 698, 700, 736, 772, 809, 834, 862, 883, 902, 911; ζ = 1: 52, 81, 92, 92, 93, 95, 104, 105, 105, 112, 115, 139, 164, 170, 174, 202, 203, 221, 222, 230, 259, 296, 322, 359, 360, 399, 460, 471, 478, 481, 492, 512, 534, 543, 572, 579, 590, 596, 601, 628, 658, 686, 699, 738, 799, 824, 904, 944.", "Along (0, ζ, 0), ζ = 0: as above; ζ = 1/2*: 33, 50, 69, 87, 89, 100, 101, 114, 115, 117, 121, 124, 163, 167, 172, 184, 196, 226, 236, 241, 260, 293, 311, 347, 378, 385, 444, 460, 474, 485, 499, 520, 527, 532, 543, 576, 583, 589, 604, 607, 677, 686, 700, 740, 788, 846, 876, 912; ζ = 1: 52, 81, 92, 92, 93, 95, 104, 105, 105, 112, 115, 139, 164, 170, 174, 202, 203, 221, 222, 230, 259, 296, 322, 359, 360, 399, 460, 471, 478, 481, 492, 512, 534, 543, 572, 579, 590, 596, 601, 628, 658, 686, 699, 738, 799, 824, 904, 944.", "Along (0, 0, ζ), ζ = 0: as above; ζ = 1/4*: 27, 27, 52, 70, 77, 96, 109, 113, 118, 124, 126, 135, 137, 164, 173, 190, 200, 216, 235, 259, 270, 288, 313, 323, 379, 380, 419, 473, 481, 486, 507, 518, 524, 525, 555, 563, 567, 607, 608, 620, 668, 690, 714, 736, 781, 838, 864, 882; ζ = 1/2: 51 (×2), 54 (×2), 97 (×2), 105 (×2), 121 (×2), 125 (×2), 146 (×2), 194 (×2), 198 (×2), 248 (×2), 281 (×2), 319 (×2), 380 (×2), 473 (×2), 499 (×2), 505 (×2), 523 (×2), 556 (×2), 596 (×2), 639 (×2), 661 (×2), 728 (×2), 809 (×2), 873 (×2)."]}, "run_times": {"this_calculation": ["The learned potential PET-OMAD, relaxation, and finite-displacement phonons in a supercell (128 atoms, 96 displacements): 20 s on 4 vCPUs (AMD EPYC).", "phonopy, phonon spectrum and thermal properties from given force constants (16 atoms): 2 s on 4 vCPUs (Intel Xeon).", "phonopy, phonon dispersion from given force constants (16 atoms): 1 s on 4 vCPUs (Intel Xeon).", "Together these used 92 vCPU-seconds."]}}